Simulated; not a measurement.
{"what": "The passage of one Pb atom through monolayer 1H-TaS₂ with one S vacancy in the upper face.", "series": ["Metals through monolayer 1H-TaS₂ with one S vacancy in the upper face (the metal changes)", "Pb through openings in monolayer 1H-TaS₂ (the opening changes)", "Pb through sheets with one chalcogen vacancy in the upper face (the sheet changes)"], "method": "Plane-wave PAW DFT in our DFT code, with a smooth cutoff about 330 eV, Gaussian smearing of 0.1 eV, a dipole correction and a search for lower electronic states at each minimum and top. Structures, and every value that names no other method, are from rev-vdW-DF2 on a shifted 2×2 k-mesh, at its own lattice constant. The values of r²SCAN+rVV10, RPBE are single points at those structures, and not their own minima or saddles. RPBE has no dispersion. In our tests r²SCAN+rVV10 made cells of this sheet magnetic with no guest, which is probably false and makes that method's values noisy. Each value under energies includes the change that rev-vdW-DF2 gave on a shifted 4×4 k-mesh. The periodic cell is neutral, with one guest, and the sheet free-standing, with no substrate, metal film or field. Energies are static, with no zero-point or thermal terms, and with collinear spin and no spin–orbit coupling.", "search": "The learned potential PET-MAD-S 1.6 proposed the structures: it dropped the atom on up to ten spots of each face (or of one, where they're alike) and put it at 16 random places in the sheet, all within 2.5 Å of the defect's middle, and relaxed 14 ways through, of which 2 had their minima relaxed in DFT. The minima and tops given here were then relaxed in rev-vdW-DF2, with every atom free and the cell fixed, the tops by a climbing elastic band. The atom was also dropped into the widest channel in rev-vdW-DF2 itself. The path is the lowest over all those hops, which may be joined through copies by symmetry. Hops that looked far lower than the highest weren't climbed. No path was tried on which the atom stays behind in place of one of the sheet's, so a lower route may exist.", "lab_check": "The barriers are unchecked, as we found no measured one for a metal's passage through a known opening. Against related measurements, mostly on supported sheets or bulk crystals, r²SCAN+rVV10 missed two of our marks. Taking a top under the free atom's energy plus 0.3 eV as passable, it gave 4 of 5 reported outcomes (3 of them inferred with DFT's help), but not the only one that was blocked, Au at bilayer silica. For K on graphene it gave a binding 46% (0.46 eV) stronger, and a height just over 7% lower, than those on graphite, against marks of 25% and 7%. It met our marks on 6 bond lengths in graphene's holes (1.2% off on average; 4 are EXAFS fits of N-doped carbon powders) and on adatoms' sites and magnetism (5 of 6 right, but not Co's site).", "known_errors": "The search can miss a lower path or minimum. A second one, with other random starts and twice the effort, moved 5 of 58 random cases' barriers by over 0.1 eV: one down by 0.4 eV (53%), and four up by 8 to 14%. Another learned potential led DFT to a barrier over 0.1 eV lower in 2 of 27 (by 4 to 5%), and to such a deeper minimum in 1 of 28 (by 7% of its binding). Cells about twice as large moved 10 barriers by 0.05 eV on average (1.5% of their mean, but 45% of the smallest), and their binding energies by up to 7%, though the cases that depend most on the k-mesh weren't among them. In 4 cases VASP, on the same structures, differed by up to 0.02 eV in the barrier (at most 8%) and up to 0.13 eV in the binding energy (29% of that one).", "definitions": "A minimum counts if the guest has pulled none of the sheet's atoms from its place and lies within 3.3 Å of the defect's axis, or else only where no other was found. A landing is the lowest such one that an atom dropped from that side relaxed into, which can lie within the sheet, or at which the proposed paths stopped at over 2.1 Å from the middle on that side, if the way from there has the same top. A barrier is the path's top over that landing, so it leaves out the energy to get away again afterwards. The binding energy is the free atom's and the empty sheet's, less that of the deepest minimum that counts, which needn't lie on the path. A height is over the sheet's middle plane, as that lies about the atom. The solid metal is fcc Pb.", "empty_sheet": {"cell": "Ta16S31", "unstrained_lattice_constant_A": 3.325, "faces_are_alike": false, "widest_straight_channel_radius_to_the_nuclei_A": 1.9, "cell_moment_muB": {"rev-vdW-DF2": 0.0, "r²SCAN+rVV10": 0.07, "RPBE": 0.0}, "work_function_of_the_upper_face_eV": 5.92, "about": "This is the lowest form that was found from starts near the plain cut. One whose atoms have hopped to other sites could be lower.", "largest_move_as_the_opening_relaxed_A": 0.66}, "free_atom_moment_muB": {"rev-vdW-DF2": 2.0, "r²SCAN+rVV10": 2.0, "RPBE": 2.0}, "energies": {"barrier_from_above_eV": {"rev-vdW-DF2": 5.81, "r²SCAN+rVV10": 6.05, "RPBE": 5.9}, "barrier_from_below_eV": {"rev-vdW-DF2": 5.31, "r²SCAN+rVV10": 5.58, "RPBE": 5.42}, "binding_energy_eV": {"rev-vdW-DF2": 3.48, "r²SCAN+rVV10": 3.34, "RPBE": 2.77}, "top_over_the_free_atom_eV": {"rev-vdW-DF2": 2.32, "r²SCAN+rVV10": 2.71, "RPBE": 3.14}, "deepest_minimum_over_the_solid_metal_eV": {"rev-vdW-DF2": -0.33}, "top_over_the_solid_metal_eV": {"rev-vdW-DF2": 5.47}, "deepest_minimum_over_an_adatom_on_the_perfect_sheet_eV": {"rev-vdW-DF2": 0.3, "r²SCAN+rVV10": 0.06, "RPBE": 0.23}, "top_over_an_adatom_on_the_perfect_sheet_eV": {"rev-vdW-DF2": 6.1, "r²SCAN+rVV10": 6.12, "RPBE": 6.13}}, "agreement": {"barrier_from_above": "The 3 functionals span 0.24 eV (4% of rev-vdW-DF2's value), and agree on the sign.", "binding_energy": "The 3 functionals span 0.71 eV (20% of rev-vdW-DF2's value), and agree on the sign.", "top_over_the_free_atom": "The 3 functionals span 0.82 eV (35% of rev-vdW-DF2's value), and agree on the sign."}, "rates": {"about": "log₁₀ of the passages a second of an atom at the upper landing, by Arrhenius's law with an assumed, and not calculated, attempt frequency of 10¹³ per second. It leaves out getting away on the far side, and the atom's leaving by easier ways.", "at_100_C": {"rev-vdW-DF2": -65.5, "r²SCAN+rVV10": -68.7, "RPBE": -66.7, "spread_in_decades": 3.2}, "at_400_C": {"rev-vdW-DF2": -30.5, "r²SCAN+rVV10": -32.3, "RPBE": -31.2, "spread_in_decades": 1.8}}, "landing_from_above": {"height_A": 2.64, "nearest_neighbours_A": {"S": [3.03, 3.05], "Ta": [3.25, 3.25]}, "guest_hirshfeld_moment_muB": 0.0, "guest_bader_charge_e": 0.56, "largest_move_of_a_sheet_atom_A": 0.72, "cell_moment_muB": {"rev-vdW-DF2": 0.0, "r²SCAN+rVV10": 0.08, "RPBE": 0.0}, "work_function_of_the_upper_face_eV": 5.63}, "landing_from_below": {"height_A": -3.32, "nearest_neighbours_A": {"S": [2.69, 2.69, 2.84], "Ta": [3.27]}, "guest_hirshfeld_moment_muB": 0.0, "guest_bader_charge_e": 0.93, "largest_move_of_a_sheet_atom_A": 0.11, "cell_moment_muB": {"rev-vdW-DF2": 0.0, "r²SCAN+rVV10": 0.01, "RPBE": 0.0}, "work_function_of_the_upper_face_eV": 5.87}, "top_of_the_path": {"height_A": -1.54, "nearest_neighbours_A": {"S": [2.49, 2.52], "Ta": [2.93]}, "guest_hirshfeld_moment_muB": 0.0, "guest_bader_charge_e": 0.67, "sheet_bonds_opened": ["S–Ta from 2.38 to 4.75 Å", "S–Ta from 2.42 to 4.27 Å", "S–Ta from 2.51 to 4.52 Å"], "sheet_bonds_made": ["S–Ta from 3.92 to 2.42 Å"], "largest_move_of_a_sheet_atom_A": 1.64, "cell_moment_muB": {"rev-vdW-DF2": 0.0, "r²SCAN+rVV10": 0.11, "RPBE": 0.0}, "work_function_of_the_upper_face_eV": 5.69, "energy_of_bending_the_sheet_alone_eV": 5.74}, "path": {"about": "From above to below, in rev-vdW-DF2, without the finer mesh. Energies count from the landing from above, and the images' include the smearing's entropy.", "steps": [{"minimum_eV": 0.0, "height_A": 2.64, "nearest_neighbours_A": {"S": [3.03, 3.05], "Ta": [3.25, 3.25]}}, {"hop": "climbed", "top_eV": 5.82, "images_height_A": [2.64, 3.16, 2.68, 2.21, 0.48, -1.54, -3.29, -2.53, -3.32], "images_eV": [0.02, 0.53, 0.03, 1.98, 4.29, 5.83, 2.8, 1.51, 0.51], "images_cell_moment_muB": [0, 0, 0, 0, 0, 0, 0, 0, 0], "its_dips_relaxed": [{"minimum_eV": 0.0, "height_A": 2.63, "nearest_neighbours_A": {"S": [3.03, 3.05], "Ta": [3.24, 3.25]}}]}, {"minimum_eV": 0.51, "height_A": -3.32, "nearest_neighbours_A": {"S": [2.69, 2.69, 2.84], "Ta": [3.27]}}], "crosses_this_far_from_the_axis_A": 0.9, "higher_paths_tops_eV": [5.89]}, "structures": {"about": "Cartesian positions in Å, from rev-vdW-DF2, of the guest and of 24 of the sheet's atoms about its way.", "cell": [[13.302, 0.0, 0.0], [-6.651, 11.52, 0.0], [0.0, 0.0, 17.0]], "empty": ["Ta -1.92 1.11 -0.05", "S 0.00 0.00 -0.91", "Ta -3.37 3.79 0.00", "S -1.64 2.89 1.57", "S -1.68 2.93 -1.62", "Ta 0.00 -2.22 -0.06", "S 1.67 -2.86 1.57", "S 1.70 -2.92 -1.63", "Ta 1.93 1.11 -0.06", "S 3.31 -0.02 1.57", "S 3.38 -0.01 -1.63", "Ta 0.00 3.83 -0.02", "S 1.64 2.88 1.57", "S 1.68 2.93 -1.63", "Ta 3.33 -1.92 -0.02", "Ta -4.97 1.02 0.00", "S -3.32 -0.02 1.57", "S -3.37 -0.01 -1.62", "S -5.01 2.89 1.59", "S -5.02 2.90 -1.59", "Ta -1.61 -4.81 0.00", "Ta -3.32 -1.92 -0.02", "S -1.67 -2.86 1.57", "S -1.70 -2.92 -1.63"], "landing_from_above": ["Pb -0.35 -0.19 2.53", "Ta -1.70 0.97 -0.19", "S 0.01 0.01 -1.63", "Ta -3.29 3.78 0.04", "S -1.59 2.77 1.54", "S -1.67 2.92 -1.63", "Ta -0.01 -1.94 -0.18", "S 1.60 -2.77 1.53", "S 1.69 -2.90 -1.63", "Ta 1.69 0.97 -0.13", "S 3.22 -0.01 1.55", "S 3.35 0.00 -1.61", "Ta 0.00 3.82 -0.03", "S 1.60 2.79 1.56", "S 1.68 2.90 -1.61", "Ta 3.31 -1.91 -0.03", "Ta -4.92 0.95 0.04", "S -3.22 -0.02 1.55", "S -3.37 -0.01 -1.64", "S -4.98 2.87 1.61", "S -5.01 2.89 -1.50", "Ta -1.64 -4.75 0.04", "Ta -3.32 -1.91 -0.04", "S -1.63 -2.77 1.55", "S -1.69 -2.91 -1.63"], "landing_from_below": ["Pb -1.46 0.84 -3.25", "Ta -1.89 1.09 -0.02", "S 0.04 -0.03 -1.00", "Ta -3.35 3.81 -0.02", "S -1.65 2.88 1.56", "S -1.68 2.99 -1.64", "Ta 0.01 -2.20 0.00", "S 1.68 -2.88 1.60", "S 1.69 -2.90 -1.60", "Ta 1.91 1.09 0.00", "S 3.34 -0.02 1.60", "S 3.36 -0.01 -1.60", "Ta 0.01 3.84 -0.02", "S 1.63 2.89 1.60", "S 1.67 2.90 -1.62", "Ta 3.32 -1.92 0.00", "Ta -4.98 1.00 -0.02", "S -3.32 -0.01 1.56", "S -3.42 -0.04 -1.64", "S -5.00 2.89 1.55", "S -5.02 2.90 -1.60", "Ta -1.62 -4.79 -0.01", "Ta -3.32 -1.93 -0.02", "S -1.68 -2.86 1.60", "S -1.68 -2.90 -1.62"], "top_of_the_path": ["Pb -1.70 0.72 -1.36", "Ta -2.48 2.20 1.05", "S 0.57 -0.26 -1.63", "Ta -3.83 4.11 -0.71", "S -1.01 2.88 2.60", "S -1.64 3.40 -0.92", "Ta 0.09 -2.18 -0.18", "S 1.65 -2.90 1.52", "S 1.74 -2.95 -1.74", "Ta 1.98 0.95 0.05", "S 3.42 -0.11 1.64", "S 3.42 -0.02 -1.61", "Ta 0.19 3.88 0.54", "S 1.91 2.71 1.80", "S 1.53 2.88 -1.34", "Ta 3.35 -1.96 -0.04", "Ta -5.14 0.81 -0.25", "S -3.29 -0.01 1.30", "S -3.84 -0.41 -2.05", "S -4.80 2.85 1.29", "S -5.23 2.72 -1.97", "Ta -1.59 -4.81 -0.03", "Ta -3.43 -2.00 -0.16", "S -1.65 -2.77 1.42", "S -1.71 -2.92 -1.70"]}, "run_times": ["relaxation with rev-vdW-DF2 in our DFT code (3 atoms): 9 s on 8 vCPUs (AMD EPYC).", "starting structures, relaxed by the learned potential PET-MAD-S 1.6 (47 atoms): 53 s on 4 vCPUs (AMD EPYC).", "rev-vdW-DF2 relaxations in our DFT code, with searches for lower electronic states, 21 runs (47 to 48 atoms): 70 to 186 s each on 16 vCPUs (AMD EPYC, Intel Xeon).", "a search for resting places and paths, by the learned potential PET-MAD-S 1.6 (48 atoms): 534 s on 8 vCPUs (Intel Xeon).", "rev-vdW-DF2 climbing elastic band in our DFT code, with a search for lower electronic states at its top, 2 runs (48 atoms): 502 to 562 s each on 16 vCPUs (AMD EPYC, Intel Xeon).", "single points in our DFT code, with searches for lower electronic states, by rev-vdW-DF2, r²SCAN+rVV10, RPBE, 5 runs (1 to 48 atoms): 128 to 7,308 s each on 16 vCPUs (AMD EPYC, Intel Xeon).", "single points in our DFT code, with searches for lower electronic states, by rev-vdW-DF2 (47 atoms): 97 s on 16 vCPUs (AMD EPYC).", "rev-vdW-DF2 relaxation of the solid metal in our DFT code (1 atoms): 15 s on 8 vCPUs (AMD EPYC)."]}